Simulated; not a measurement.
{"formula": "ScAuGa", "space_group": "Pnma", "property": "optical response and colour of a metal", "method": {"name": "r²SCAN", "program": "dft", "known_error": "In our tests on 21 metals, its reflectance near 633 nm missed the measured one by 4 percentage points in the median, but by 19 to 28 in copper, TiN and AuAl₂, and in an earlier test by 38 in VN."}, "notes": ["The spectrum is that of independent particles, without local fields or spin–orbit coupling. The free electrons' damping isn't calculated, but taken as 0.1 eV. The transitions between bands are smeared by 0.1 eV, and their lifetimes, which would smooth peaks and dips, are left out.", "A reflectance is a flat surface's at normal incidence, and the colour is that of its mirror reflection in daylight. They and ε are means over polarisations. The film is free-standing and has that mean ε, and the sunlight is AM1.5G. The sphere is far smaller than the wavelength, and a value for a range is a mean over photon energy. The dip is the lowest clear local minimum from 390 to 750 nm, and its place is only rough.", "r²SCAN puts the filled d bands of Au too high, so any transitions from them begin too low, in a true metal by some tenths of an eV.", "The lowest plasmon is taken as the first energy at which ε₁ rises through zero with an ε₂ under 2, or under 5 if that zero is sharp. The strongest peak of energy loss can lie far higher. Over 8 eV ε₁ often grazes zero, so the plasmon can be many eV wide, and another zero could have counted. Its energy hasn't been tested against measurement."], "structure": {"cell": {"a": 6.666, "b": 4.358, "c": 7.557}, "sites": [["Sc", "4c", 0.0021, 0.25, 0.2178], ["Au", "4c", 0.283, 0.25, 0.9161], ["Ga", "4c", 0.2033, 0.25, 0.5865]], "relaxed_in": "r²SCAN", "starting_structure": "a calculated one from the Alexandria database"}, "values": {"unscreened_plasma_energy_of_free_electrons_eV": 4.18, "least_unscreened_plasma_energy_over_polarisations_eV": 3.86, "polarisation_of_plasmon_and_onset": "along b", "lowest_plasmon_eV": 13.54, "interband_onset_eV": null, "reflectance_percent": {"450 nm": 43, "550 nm": 47, "633 nm": 49, "650 nm": 50}, "permittivity_at_633_nm": {"ε1": 1.3, "ε2": 17}, "dip_in_reflectance": {"wavelength_nm": 420, "reflectance_percent": 41}, "interband_ε2": {"0.5 eV": 31, "0.75 eV": 33, "1 eV": 30, "1.25 eV": 18, "1.5 eV": 18, "2 eV": 16, "3 eV": 12, "5 eV": 9.5}, "colour_CIELAB": {"L*": 74, "a*": -1, "b*": 4, "C*": 4}, "sunlight_absorbed_by_an_opaque_piece_percent": 47, "daylight_through_a_10_nm_film_percent": 29, "width_of_hyperbolic_range_eV": 0.0, "absorption_of_a_small_sphere_in_water_um2_per_um3": {"400 to 700 nm": 16, "700 to 1350 nm": 6.7}, "mean_interband_ε2_from_800_to_2500_nm": 26}, "ground_state": {"method": "r²SCAN", "program": "dft", "energy_above_hull_meV_per_atom": 0, "magnetic_order": "none"}, "notes_on_the_results": {"notes": ["The free electrons' plasma energy is 4.18 eV (4.1 along a, 4.5 along b and 3.9 along c). The plasmon is given for light polarised along b, where the crystal conducts best. That polarisation's ε₁ first rises through zero at 1.24 eV, but with an ε₂ of 14 that is too damped to count as a plasmon. The lowest zero that is sharp, or has little loss, is the plasmon at 13.54 eV.", "For light polarised along b, the ε₂ of the transitions between bands is already over 1 at 0.3 eV, the lowest energy that is looked at, so no onset is given. A clear window, in which it stays under 1 just above the plasmon, is looked for only where the plasmon lies under 5 eV.", "At 633 nm, depending on the polarisation, it reflects 47% along a, 47% along b and 53% along c, a contrast of 6 points.", "The absorption of a small sphere of it in water has no strong, clear peak between 0.5 and 5 eV, but rises to 55 μm² per μm³ by 5 eV. The sphere's plasmon needs ε₁ near −3.5 and a small ε₂.", "From 3.39 eV to 4.75 eV, ε₁ is negative for one polarisation and positive for another, and that is the widest of several such stretches. But to count as hyperbolic it has to be larger in size than ε₂ in both, and no such range is 0.05 eV wide. Within that stretch it comes nearest at 3.76 eV, where ε is 1.4 + 9.9i along a, 0.68 + 13i along b and −1.5 + 11i along c."]}, "run_times": {"this_property": ["r²SCAN single point with independent-particle optics (12 atoms, 280 k-points, 140-point k-mesh for the optics, 173 bands, k·p interpolation between the k-points): 2.8 min on 4 vCPUs (Intel Xeon)."]}}